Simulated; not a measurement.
{"formula": "Ta3Ir5", "space_group": "Cmmm", "property": "electric field gradients and quadrupole couplings", "method": {"name": "r²SCAN", "program": "dft", "known_error": "These runs use the DFT code's usual PAW data, as the ground state did."}, "notes": ["The gradients are for atoms at rest. Vzz is the tensor's principal value of largest size. A coupling is the size of eQVzz/h, for the isotope's tabulated quadrupole moment Q (Stone, IAEA, INDC(NDS)-0833, 2021). A site's number counts its element's sites in the structure's order.", "Spin–orbit coupling is left out, which can move the gradients at and beside Ta and Ir. In our tests it moved some heavy elements' by next to nothing, and Bi's in Bi₂Se₃ by over half.", "The gradients are those of the magnetic state, whose order, uneven filling of the orbitals or slight distortion can give a site a gradient or an asymmetry that the structure's symmetry forbids. Where it makes a site's atoms differ, the largest is given. An NQR line leaves out the hyperfine field of that order, which would split it."], "caution": "Some of these results are doubtful; see the notes after them.", "structure": {"cell": {"a": 7.739, "b": 8.053, "c": 3.961}, "sites": [["Ta", "2a", 0, 0, 0], ["Ta", "4j", 0, 0.2711, 0.5], ["Ir", "2b", 0.5, 0, 0], ["Ir", "4e", 0.25, 0.25, 0], ["Ir", "4h", 0.2424, 0, 0.5]], "relaxed_in": "r²SCAN", "starting_structure": "a calculated one from the Alexandria database"}, "values": {"sites": {"Ta1": {"Vzz_1e21_V_per_m2": 3.52, "asymmetry": 0.23, "isotope": "181Ta", "quadrupole_coupling_size_MHz": 270, "highest_NQR_line_MHz": 57.5}, "Ta2": {"Vzz_1e21_V_per_m2": -1.16, "asymmetry": 0.25, "isotope": "181Ta", "quadrupole_coupling_size_MHz": 88.9, "highest_NQR_line_MHz": 18.9}, "Ir1": {"Vzz_1e21_V_per_m2": -3.72, "asymmetry": 0.08, "Vzz_axis": "along b", "isotope": "191Ir", "quadrupole_coupling_size_MHz": 73.5, "highest_NQR_line_MHz": 36.8}, "Ir2": {"Vzz_1e21_V_per_m2": -7.45, "asymmetry": 0.32, "Vzz_axis": "at 53° to its shortest bond (to Ta)", "isotope": "191Ir", "quadrupole_coupling_size_MHz": 147, "highest_NQR_line_MHz": 74.7}, "Ir3": {"Vzz_1e21_V_per_m2": -2.69, "asymmetry": 0.48, "Vzz_axis": "along a", "isotope": "191Ir", "quadrupole_coupling_size_MHz": 53.1, "highest_NQR_line_MHz": 27.6}}}, "ground_state": {"method": "r²SCAN", "program": "dft", "energy_above_hull_meV_per_atom": 49, "magnetic_order": "antiferromagnetic"}, "notes_on_the_results": {"notes": ["At Ir3, a coarser mesh of k-points changes the gradient by 8%.", "By Löwdin's projections in the DFT code, Ir1's d orbitals hold 7.90 electrons, and dxy + dx²−y² − (dxz + dyz)/2 − dz² is 0.00, with z along the axis of Vzz; Ir2's d orbitals hold 7.91 electrons, and dxy + dx²−y² − (dxz + dyz)/2 − dz² is −0.07, with z along the axis of Vzz; Ir3's d orbitals hold 7.92 electrons, and dxy + dx²−y² − (dxz + dyz)/2 − dz² is −0.03, with z along the axis of Vzz. These counts move charge from anions to cations, so they compare only between sites with like neighbours, and to about 0.03 electron. A positive imbalance makes Vzz more positive, but uneven p orbitals, which aren't counted, often outweigh it.", "The gradient at Ir1, Ir2 and Ir3 is less sure than the known error says.", "At Ta1 and Ta2, a coarser mesh of k-points may change the gradient by up to a quarter, or by 0.04 × 10²¹ V/m² where it is small.", "The remaining notes are on the crystal's structure and ground state.", "Only some starts reach its moments, and DFT often gives such a metal moments that the real one lacks, so this one's may not be real."]}, "run_times": {"this_property": ["r²SCAN single point with electric field gradients (16 atoms, 768 k-points, spin-polarised): 6.4 min on 16 vCPUs (Intel Xeon).", "r²SCAN single point with electric field gradients on a coarser k-mesh as a check (16 atoms, 384 k-points, spin-polarised): 2.6 min on 16 vCPUs (Intel Xeon).", "r²SCAN single point (16 atoms, 336 k-points, spin-polarised): 59 s on 16 vCPUs (AMD EPYC).", "Together these used 2.7 vCPU-hours."]}}